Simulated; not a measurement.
{"formula": "CaMoO4", "space_group": "I4_1/a", "property": "a first look at the mean thermal expansion and, from orthorhombic up, each axis's", "method": {"name": "quasi-harmonic phonons in a learned potential, starting from the crystal as relaxed in r²SCAN", "program": "the learned potential PET-OMat", "settings": {"potential": "PET-OMat"}, "run_in": "PET-OMat", "by_quantity": ["bulk modulus: PET-OMat, Reuss's bound at 300 K, on a structure that the potential relaxed and DFT didn't", "Grüneisen parameter: PET-OMat, quasi-harmonic to first order, on a structure that the potential relaxed and DFT didn't, at 300 K", "heat capacity: PET-OMat, quasi-harmonic to first order, at constant pressure, on a structure that the potential relaxed and DFT didn't, at 300 K", "linear thermal expansion: PET-OMat, quasi-harmonic to first order, on a structure that the potential relaxed and DFT didn't, at 300 K; a mean over directions"], "in_general": "The potential, not DFT, relaxes the crystal, whose phonons are calculated with it pulled and pushed. Grüneisen's relation gives the expansion, at the volume of 0 K. A potential's phonons can change erratically with strain. Which axis expands most is often wrong. The potential gives the forces and stresses. Our own scripts relax the crystal and take its compliance and force constants by finite differences, phonopy interpolates those, and the scripts sum over the modes.", "caveats": ["This first-order formula was chosen here over the full quasi-harmonic one because it matched measured expansions better, and this crystal may have been among those compared."]}, "caution": "Some of these results are doubtful; see the notes after them.", "values": {"mean_linear_thermal_expansion_at_300_K_by_a_learned_potential_in_10⁻⁶/K": 15.7, "mean_linear_thermal_expansion_from_300_to_1000_K_by_a_learned_potential_in_10⁻⁶/K": null, "mean_Grüneisen_parameter_at_300_K_by_a_learned_potential": 1.4, "thermal_pressure_coefficient_at_300_K_by_a_learned_potential_in_MPa/K": 3.33, "Reuss_bulk_modulus_at_300_K_by_a_learned_potential_in_GPa": "67.9 (and 73.3 at 0 K without vibrations)", "heat_capacity_at_constant_pressure_at_300_K_by_a_learned_potential_in_J/(K·mol_of_atoms)": 19.8, "thermal_expansion_along_a_at_300_K_by_a_learned_potential_in_10⁻⁶/K": 11.4, "thermal_expansion_along_b_at_300_K_by_a_learned_potential_in_10⁻⁶/K": 11.4, "thermal_expansion_along_c_at_300_K_by_a_learned_potential_in_10⁻⁶/K": 24.3}, "structure": {"origin_choice": 2, "cell": {"a": 5.226, "c": 11.383}, "sites": [["Ca", "4a", 0, 0.25, 0.125], ["Mo", "4b", 0, 0.25, 0.625], ["O", "16f", 0.1506, 0.0075, 0.7097]], "relaxed_in": "r²SCAN", "starting_structure": "a measured one from the Crystallography Open Database"}, "notes_on_the_results": {"notes": ["Thermal expansion, quasi-harmonic to first order, in the learned potential PET-OMat, which learned PBE. The potential itself relaxed the crystal, to 13.45 Å³ per atom, and every value here is for that structure, which DFT didn't relax. The phonons are on a dense mesh, with the crystal pulled and pushed a little. The axes are those of its cell in I4_1/a, with a = 5.28 and c = 11.57 Å. The values along them are very unsure: the length of our pulls alone can part two equivalent directions by 10 × 10⁻⁶/K, as it did when hcp Zr was treated as orthorhombic. It leaves out electrons, spins, defects, melting and other changes of phase, and any anharmonicity beyond the modes' shift with strain. PET-OMat learned the oxides and fluorides of Mo with a Hubbard U.", "At 300 K the mean linear coefficient is 15.7 × 10⁻⁶/K: 11.4 across c and 24.3 along c. The mean coefficient is 9.2 at 100 K, 14.0 at 200 K, 16.4 at 400 K, 16.8 at 500 K and 17.2 at 700 K. By 1000 K its length along an axis has changed by over 1.7%, beyond which this first-order theory isn't trusted. At face value, and if the crystal stays solid, it gives an average of 17.0 from 300 to 1000 K, which isn't counted as a result. The modes and the stiffness are kept as at 0 K, so a real crystal's coefficient usually rises further when hot.", "At 300 K the coefficient is the mean Grüneisen parameter, 1.40, times the heat capacity, 2.38 J/(K cm³), over three times the bulk modulus, 70.7 GPa by Reuss's bound, all at the volume that zero-point motion gives at 0 K. The first two multiply to the thermal pressure coefficient, by which the pressure rises at fixed volume: 3.33 MPa/K.", "The lowest third of the modes, at 129 cm⁻¹ on average and with 36% of their kinetic energy on O, have a Grüneisen parameter of 1.81, and add 8.4 × 10⁻⁶/K to the mean coefficient. For the middle third (264 cm⁻¹, 77% on O) those are 1.42 and 5.9, and for the highest (638 cm⁻¹, 87% on O) 0.57 and 1.4.", "If the cell were held, the thermal pressure would grow by 3.13 across c and 3.61 along c, in MPa/K. The compliances that turn that into strain, at the volume of 0 K, are S₁₁ + S₁₂ = 7.18, S₁₃ = −3.06 and S₃₃ = 12.0 per TPa.", "Zero-point motion changes the static crystal's volume by +0.86%, and warming to 300 K by a further +0.93%. That takes the bulk modulus from the static crystal's 73.3 GPa to 67.9. The heat capacity at 300 K is 19.4 J/(K·mol of atoms) at constant volume, and 19.8 at constant pressure."], "on_the_method": {"caveats": ["The phonons are on a dense mesh, with the crystal pulled and pushed a little. The axes are those of its cell in I4_1/a, with a = 5.28 and c = 11.57 Å. The values along them are very unsure: the length of our pulls alone can part two equivalent directions by 10 × 10⁻⁶/K, as it did when hcp Zr was treated as orthorhombic. It leaves out electrons, spins, defects, melting and other changes of phase, and any anharmonicity beyond the modes' shift with strain."]}}, "run_times": {"this_calculation": ["The learned potential PET-OMat, relaxation (12 atoms): 10 s on 4 vCPUs (AMD EPYC).", "The learned potential PET-OMat, relaxation, and quasi-harmonic phonons in supercells (12-atom unit cell): 69 s on 4 vCPUs (Intel Xeon).", "Together these used 5.3 vCPU-minutes."]}}